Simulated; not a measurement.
{"subject": "Diffusion of one Cu adatom on Au(111) under 1.5% of biaxial compression", "series": ["Adatoms on Au(111) under 1.5% of biaxial compression, in which the adatom changes", "Cu adatoms on Au(111), under strain, in which the biaxial strain changes"], "substrate": "The cell has Au₆₄ and one adatom, in 11.42 × 11.42 Å at 60°, and is 22.6 Å high. It was cut from the fcc crystal (a = 4.101 Å in r²SCAN+rVV10), with close-packed rows along x, and its lowest 32 atoms are held. The clean slab was relaxed in each semilocal method, also from one random shake, which found nothing lower by over 0.02 eV. No other reconstruction was tried, whatever the real face does.", "method": {"r²SCAN+rVV10": "Plane-wave PAW in the DFT code, with a cutoff of 450 eV (the middle of a smooth one), 3 × 3 k-points centred on Γ, Gaussian smearing of 0.15 eV extrapolated to zero, and a dipole correction. Sites and saddles were run without spin, unless a test of each found a lower magnetic state. Each site and saddle is converged to 0.03 eV/Å on DFT's own forces, and each saddle's DFT curvature along its path is negative or nearly zero, unless a doubt says otherwise. Forces had an SCF tolerance of 1e-6 eV an atom, which is looser than the default. Each energy had the default, and the program's search for lower electronic states.", "PBEsol": "Converged in the same way at its own lattice constant (-0.4%), with a cutoff of 420 eV. Its points began at r²SCAN+rVV10's, and it had no search of its own for other sites or paths.", "RPBE": "Converged in the same way at its own lattice constant (+2.4%), with a cutoff of 420 eV. Its points began at r²SCAN+rVV10's, and it had no search of its own for other sites or paths.", "search": "The learned potential PET-MAD-S v1.6.0, corrected to this case's 9 r²SCAN+rVV10 points, proposed the structures. From 6 unlike places it found 2 sites and traced 1 path between sites, and 4 exchanges with one surface atom, of which DFT followed the lowest if it came within about 0.6 eV of the hops. Every energy here is DFT's, but which sites a saddle joins, and the stability of each point in other directions, rest on that corrected potential. An exchange that DFT didn't follow can still end far below the adatom's lowest site.", "left_out": "The energies have no zero-point or thermal part, and no spin–orbit coupling. The cell is neutral, and the surface has no defects but those named."}, "known_errors": ["No measurement on a strained, capped, alloyed or partly covered metal was compared. Against 87 measured barriers on flat faces, mostly of metals, r²SCAN+rVV10's median error is 26% (0.08 eV), more often too high than too low, which misses our mark of 20%. Between cases that share an adatom or a substrate and differ by over 0.1 eV, it has the right order in 169 of 186 pairs, with a mean error of 47% of the mean difference. The measurements have errors too, and those of different laboratories sometimes differ severalfold. On the 67 that all three have, the median errors are 25% in r²SCAN+rVV10, 26% in PBEsol and 19% in RPBE.", "Against 26 measured adsorption energies of metal atoms, nearly all on metals, r²SCAN+rVV10's median error is 26% (0.53 eV; always guessing the measured median gives 15%), and it binds too strongly in 21. That misses our mark of 10%.", "A harder search from other starts, begun on another potential, was made for 24 random cases of this sort. It changed none of 31 barriers by over 0.03 eV, and 2 more had a value in only one of the searches. Rearranged structures are only met by chance, and it met one over 0.1 eV below the usual search's lowest in 1 of those cases. In one its lowest site was 1.6 eV (20%) higher.", "In 15 random cases on flat metals, two more layers with a finer k-mesh and more vacuum changed barriers by a mean of 0.01 eV (2% of their mean size) and at most 0.03 eV, and adsorption energies by a mean of 0.04 eV (1% or less of their mean size) and at most 0.14 eV. In 1 case the larger cell gave no barrier. In one more the two cells' lowest sites were unlike structures, 2.8 eV apart.", "In 11 random cases on flat metals, a wider cell changed barriers by a mean of 0.01 eV (3% of their mean size) and at most 0.07 eV, and adsorption energies by a mean of 0.04 eV (1% of their mean size) and at most 0.11 eV. In one more the two cells' lowest sites were unlike structures, 1.1 eV apart."], "meanings": "An adsorption energy is from the clean slab and the free atom, and is negative where the atom binds. A barrier for hopping is the highest saddle on the lowest route that was found from the adatom's lowest site to a copy of it, less that site's energy. A structure counts as rearranged, and not as a site, if an atom of the slab has left its place, or if the adatom lies over 2 Å below where it would touch the slab from above (by covalent radii).", "energies_eV": {"barrier for hopping, in the easiest direction": {"r²SCAN+rVV10": 0.11, "PBEsol": 0.124, "RPBE": 0.093}, "adsorption energy": {"r²SCAN+rVV10": -2.973, "PBEsol": -2.92, "RPBE": -2.11}}, "agreement_between_methods": ["The barrier for hopping spans 0.031 eV among these 3 methods, or 28% of their mean size.", "The adsorption energy spans 0.863 eV among these 3 methods, or 32% of their mean size.", "They agree on the sign of each energy that more than one of them gives."], "rates_per_second": {"about": "At 25, 100, 250 and 400 °C, for crossing one copy of that saddle from the site that its barrier counts from, by transition-state theory with no tunnelling or recrossing. Every method takes r²SCAN+rVV10's prefactors, which treat the adatom alone, on a held slab, as a quantum harmonic oscillator. The prefactors haven't been checked against measurements, and an error of 0.1 eV in a barrier changes a rate 49-fold at 25 °C and 5.6-fold at 400 °C.", "hopping, in the easiest direction": {"prefactor": "2.5e12, 2.5e12, 2.5e12, 2.5e12 (from vibrations of 3.3, 3.3 and 5.7 THz at the site, and 4.3 and 5.7 THz across the saddle)", "note": "The barrier is under 3 kT from 100 °C in RPBE, and from 250 °C in r²SCAN+rVV10 and PBEsol. The motion is then no longer by separate hops, and the rate is only a scale.", "r²SCAN+rVV10": "3.5e10, 8.2e10, 2.2e11, 3.8e11", "PBEsol": "2.0e10, 5.3e10, 1.6e11, 2.9e11", "RPBE": "6.7e10, 1.4e11, 3.2e11, 5.0e11", "fastest_over_slowest": "3.3, 2.6, 2, 1.7"}}, "routes_in_r²SCAN+rVV10": {"barrier for hopping, in the easiest direction": "Routes of this height span the whole plane. On the corrected potential one of them has 2 moves, of 1.6 and 1.6 Å, and advances by (-2.9, 0.0) Å."}, "sites_and_saddles_in_r²SCAN+rVV10": {"lowest site": {"place": "an fcc hollow (above no atom of the second layer)", "nearest_neighbours_A": "3 Au at 2.50", "height_over_the_clean_slab's_outermost_atom_A": 1.83, "most_displaced_atom_of_the_slab": "Au, by 0.07 Å", "adatom's_Bader_charge_e": 0.32, "adatom's_Hirshfeld_moment_muB": 0.0, "change_in_the_work_function_eV": -0.42, "atoms_around_the_adatom_A": "Cu 0.00 0.00 0.00; Au 0.00 1.71 -1.82; Au 1.48 -0.86 -1.81; Au -1.48 -0.86 -1.81; Au 2.86 1.65 -1.82; Au -2.87 1.65 -1.82; Au 0.00 -3.31 -1.82"}, "saddle of the hop": {"energy_over_the_lowest_site_eV": 0.11, "place": "a bridge", "nearest_neighbours_A": "2 Au at 2.44, 1 Au at 2.85, 1 Au at 2.91", "height_over_the_clean_slab's_outermost_atom_A": 1.78, "most_displaced_atom_of_the_slab": "Au, by 0.19 Å", "adatom's_Bader_charge_e": 0.32, "adatom's_Hirshfeld_moment_muB": 0.0, "change_in_the_work_function_eV": -0.39, "adatom's_rough_share_of_the_motion_along_the_path": 0.91, "atoms_around_the_adatom_A": "Cu 0.00 0.00 0.00; Au 0.75 -1.38 -1.87; Au -0.82 1.34 -1.87; Au 2.03 1.17 -1.62; Au -2.10 -1.21 -1.61; Au 3.58 -1.27 -1.77; Au 0.69 3.74 -1.77; Au -3.65 1.23 -1.78; Au -0.76 -3.77 -1.78"}, "other site 1": {"energy_over_the_lowest_site_eV": 0.02, "place": "an hcp hollow (above an atom of the second layer)", "nearest_neighbours_A": "3 Au at 2.50", "height_over_the_clean_slab's_outermost_atom_A": 1.84, "most_displaced_atom_of_the_slab": "Au, by 0.06 Å", "adatom's_Bader_charge_e": 0.32, "adatom's_Hirshfeld_moment_muB": 0.0, "change_in_the_work_function_eV": -0.42, "atoms_around_the_adatom_A": "Cu 0.00 0.00 0.00; Au 1.48 0.85 -1.83; Au -1.48 0.85 -1.83; Au 0.00 -1.70 -1.83; Au -2.87 -1.66 -1.82; Au 0.00 3.31 -1.82; Au 2.87 -1.65 -1.82"}}, "clean_surface": {"work_function_eV": {"r²SCAN+rVV10": 5.19, "PBEsol": 5.24, "RPBE": 4.95}, "top_layer's_d_band_centre_from_the_Fermi_level_eV": {"r²SCAN+rVV10": {"Au": -3.74}}}, "free_atom": {"moment_muB": {"r²SCAN+rVV10": 1.0, "PBEsol": 1.0, "RPBE": 1.0}}, "run_times": ["r²SCAN+rVV10 relaxation of a bulk metal in the DFT code (1 atoms): 8 s on 8 vCPUs (AMD EPYC).", "r²SCAN+rVV10 relaxation of a clean slab (64 atoms): 371 s on 16 vCPUs (AMD EPYC).", "search for sites and paths on the learned potential PET-MAD-S v1.6.0 (65 atoms): 145 s on 8 vCPUs (Intel Xeon).", "r²SCAN+rVV10 single points that steer the search in the DFT code, 2 runs (65 atoms): 9 to 18 s each on one H100.", "search for sites and paths on the learned potential PET-MAD-S v1.6.0, corrected to the DFT points so far, 2 runs (65 atoms): 106 to 194 s each on 8 vCPUs (Intel Xeon).", "r²SCAN+rVV10 points that settle a minimum, and its search for lower states, in the DFT code, 2 runs (65 atoms): 34 s each on one H100.", "r²SCAN+rVV10 points that settle a saddle, and its search for lower states, in the DFT code (65 atoms): 46 s on one H100.", "r²SCAN+rVV10 single point of a clean slab, with the search for lower states, in the DFT code (64 atoms): 568 s on 16 vCPUs (Intel Xeon 6975P-C).", "r²SCAN+rVV10 states of a free atom in the DFT code (1 atoms): 31 s on 8 vCPUs (AMD EPYC).", "r²SCAN+rVV10 single points for the adatom's vibrations in the DFT code, 2 runs (65 atoms): 22 to 28 s each on one H100.", "PBEsol relaxation of a bulk metal in the DFT code (1 atoms): 7 s on 8 vCPUs (AMD EPYC).", "PBEsol relaxation of a clean slab, 2 runs (64 atoms): 19 to 300 s each on 16 vCPUs (AMD EPYC).", "PBEsol single point of a clean slab, with the search for lower states, in the DFT code (64 atoms): 300 s on 16 vCPUs (AMD EPYC).", "PBEsol states of a free atom in the DFT code (1 atoms): 11 s on 8 vCPUs (AMD EPYC).", "PBEsol points that settle a minimum, and its search for lower states, in the DFT code, 2 runs (65 atoms): 24 to 45 s each on one H100.", "PBEsol points that settle a saddle, and its search for lower states, in the DFT code (65 atoms): 29 s on one H100.", "RPBE relaxation of a bulk metal in the DFT code (1 atoms): 7 s on 8 vCPUs (AMD EPYC).", "RPBE relaxation of a clean slab, 2 runs (64 atoms): 24 to 245 s each on 16 vCPUs (AMD EPYC).", "RPBE single point of a clean slab, with the search for lower states, in the DFT code (64 atoms): 828 s on 16 vCPUs (Intel Xeon).", "RPBE states of a free atom in the DFT code (1 atoms): 11 s on 8 vCPUs (AMD EPYC).", "RPBE points that settle a minimum, and its search for lower states, in the DFT code, 2 runs (65 atoms): 31 to 36 s each on one H100.", "RPBE points that settle a saddle, and its search for lower states, in the DFT code (65 atoms): 34 s on one H100."]}